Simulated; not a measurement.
{"formula": "Bi2PoO4Se", "space_group": "P4/mmm", "property": "refractive index and optical absorption", "method": {"name": "r²SCAN by independent particles, moved to HSE06's gap, without excitons, local fields, phonons or spin–orbit coupling", "program": "dft", "known_error": "In our tests on 54 crystals with direct gaps over 1.2 eV, it missed the refractive index measured below the gap by 3% on average, while Abbe numbers were about a quarter too high, and absorption near the edge was often only half the measured."}, "notes": ["The onsets share the error of HSE06's gap. In our tests on 56 compounds of Tl, Pb or Bi, HSE06 without spin–orbit coupling missed the measured gap by 0.5 eV on average, and was usually too wide.", "The remaining notes are on the crystal's structure and ground state.", "Nearly all the compounds of Po from which the hull is built are copies of like elements' compounds, so a missing competing phase is likelier than usual.", "The ground state's two gaps alone don't show whether spin–orbit coupling has inverted the bands.", "Without spin–orbit coupling, the gap in r²SCAN of a compound of Pb, Bi or Po can be far wider than the real one, as it is in PbTe and Bi₂Te₃.", "With spin–orbit coupling a gap in r²SCAN is usually too narrow, unless the bands are inverted, so it needn't be nearer the real one than the gap without."], "caution": "Some of these results are doubtful; see the notes after them.", "values": {"refractive_index_at_long_wavelengths": 3.07, "electronic_permittivity": 9.43, "refractive_index_at_589_nm": 3.69, "refractive_index_at_589_nm_by_polarisation": {"across c": 3.88, "along c": 3.28}, "birefringence_at_long_wavelengths": 0.217, "birefringence_at_589_nm": 0.601, "abbe_number": null, "onset_of_direct_absorption_at_1_per_μm_eV": 2.12, "onset_above_band_gap_eV": 0.88, "onset_of_direct_absorption_at_10_per_μm_eV": 2.4, "direct_absorption_at_589_nm_per_μm": 0.48, "efficiency_of_an_ideal_solar_cell_0.5_μm_thick_by_direct_absorption_percent": 10.2}, "structure": {"cell": {"a": 3.877, "c": 8.879}, "sites": [["Bi", "2g", 0, 0, 0.2957], ["Po", "1c", 0.5, 0.5, 0], ["O", "4i", 0, 0.5, 0.1526], ["Se", "1d", 0.5, 0.5, 0.5]], "relaxed_in": "r²SCAN", "starting_structure": "a guess, made by putting other elements into another crystal's structure, with its cell estimated from like compounds, by learned potentials and a fit to DFT's volumes"}, "ground_state": {"method": "r²SCAN", "program": "dft", "energy_above_hull_meV_per_atom": 27, "magnetic_order": "none"}, "notes_on_the_results": {"notes": ["Every transition is moved up by 0.33 eV, which makes the least direct gap 2.10 eV, as in HSE06. The band gap in HSE06 is 1.24 eV, and without phonons nothing is absorbed between the two.", "The transition across r²SCAN's least direct gap, at Γ, is allowed: its Kane energy 2|p|²/m is 5.97 eV, as a mean over polarisations (7.8 across c and 2.2 along c). That is summed over the 3 transitions within about 0.03 eV of the lowest.", "The polarisations' onsets lie close together: their spread, from where one reaches 1 per μm to where all do, is 0.05 eV.", "Up to 9 eV, the mean ε₂, smoothed by 0.1 eV, has a peak of 13 at 5.0 eV.", "Light of 589 nm lies above the direct gap, so the index there is the real part of a complex one, which we haven't tested and which can change fast with the wavelength. The mean index rises by 0.3464 from 656 to 486 nm, for an Abbe number of 7.8, which doesn't count, since the crystal absorbs at or near those wavelengths.", "Sunlight (AM1.5G) offers 38.0 mA/cm² above the band gap of 1.24 eV, of which a film 500 nm thick on a mirror, with no reflection at its front, absorbs 12.1 by direct transitions. With only the radiative loss of a perfect absorber with that gap, a film's efficiency would be 10.2%. With so indirect a gap a real film also absorbs with a phonon's help, as silicon does, and could be far more efficient.", "Spin–orbit coupling, which is left out, narrows the least direct gap by 0.46 eV, and may move the onsets by as much. The absorption at 589 nm could then be much stronger. A solar cell's efficiency could be far from this one."]}, "run_times": {"this_property": ["HSE06 single point with band energies (8 atoms, 147 k-points, bands at 6 k-points): 42 s on 16 vCPUs (Intel Xeon).", "r²SCAN single point with independent-particle optics, 2 runs (8 atoms, 128 k-points): 25 s (1 k-point for the optics, 13 empty bands) and 3.2 min (28 empty bands, k·p interpolation between the k-points) on 4 vCPUs (Intel Xeon).", "Together these used 26 vCPU-minutes."]}}